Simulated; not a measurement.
{"formula": "C8H7KO2S", "space_group": "P2_1/c", "property": "electric field gradients and quadrupole couplings", "method": {"name": "r²SCAN+rVV10", "program": "dft", "known_error": "In our tests on 74 crystals, 83 quadrupole couplings of various elements lay typically 10% from the measured ones, and within 25% four times in five, though small ones can be far off."}, "notes": ["The gradients are for atoms at rest. Vzz is the tensor's principal value of largest size. A coupling is the size of eQVzz/h, for the isotope's tabulated quadrupole moment Q (Stone, IAEA, INDC(NDS)-0833, 2021). A site's number counts its element's sites in the structure's order.", "Our tests had no ²H. Where water or a CH₃, NH₃ or NH₄ group turns, a measured coupling is an average, and can be far smaller.", "The remaining notes are on the crystal's structure and ground state.", "The gap in r²SCAN+rVV10 is typically 20 to 30% too narrow, by our tests."], "caution": "Some of these results are doubtful; see the notes after them.", "structure": {"cell": {"a": 14.976, "b": 6.944, "c": 8.187, "beta": 99.66}, "sites": [["K", "4e", 0.0609, 0.1117, 0.3023], ["H", "4e", 0.2411, 0.1126, 0.1519], ["H", "4e", 0.2604, 0.6414, 0.42], ["H", "4e", 0.3334, 0.5395, 0.7331], ["H", "4e", 0.3361, 0.2119, 0.2863], ["H", "4e", 0.4288, 0.6117, 0.4808], ["H", "4e", 0.4285, 0.0721, 0.4807], ["H", "4e", 0.5116, 0.504, 0.2582], ["C", "4e", 0.1495, 0.5791, 0.1306], ["C", "4e", 0.2508, 0.5606, 0.1667], ["C", "4e", 0.2933, 0.0852, 0.2587], ["C", "4e", 0.2983, 0.5967, 0.3246], ["C", "4e", 0.2979, 0.0017, 0.5421], ["C", "4e", 0.3923, 0.5782, 0.3583], ["C", "4e", 0.3918, 0.0221, 0.5756], ["C", "4e", 0.4385, 0.5195, 0.2335], ["O", "4e", 0.1034, 0.0613, 0.6615], ["O", "4e", 0.2465, 0.0426, 0.3929], ["S", "4e", 0.1057, 0.7093, 0.5422]], "relaxed_in": "r²SCAN+rVV10", "starting_structure": "a measured one from the Crystallography Open Database"}, "values": {"sites": {"K": {"Vzz_1e21_V_per_m2": 1.51, "asymmetry": 0.75, "Vzz_axis": "at 88° to its shortest bond (to O)", "isotope": "39K", "quadrupole_coupling_size_MHz": 2.2, "highest_NQR_line_MHz": 1.2}, "H1": {"Vzz_1e21_V_per_m2": 2.77, "asymmetry": 0.11, "isotope": "2H", "quadrupole_coupling_size_MHz": 0.192, "highest_NQR_line_MHz": 0.149}, "H2": {"Vzz_1e21_V_per_m2": 2.74, "asymmetry": 0.06, "isotope": "2H", "quadrupole_coupling_size_MHz": 0.189, "highest_NQR_line_MHz": 0.145}, "H3": {"Vzz_1e21_V_per_m2": 2.69, "asymmetry": 0.08, "isotope": "2H", "quadrupole_coupling_size_MHz": 0.186, "highest_NQR_line_MHz": 0.143}, "H4": {"Vzz_1e21_V_per_m2": 2.69, "asymmetry": 0.07, "isotope": "2H", "quadrupole_coupling_size_MHz": 0.186, "highest_NQR_line_MHz": 0.143}, "H5": {"Vzz_1e21_V_per_m2": 2.92, "asymmetry": 0.07, "isotope": "2H", "quadrupole_coupling_size_MHz": 0.202, "highest_NQR_line_MHz": 0.155}, "H6": {"Vzz_1e21_V_per_m2": 2.93, "asymmetry": 0.09, "isotope": "2H", "quadrupole_coupling_size_MHz": 0.203, "highest_NQR_line_MHz": 0.156}, "H7": {"Vzz_1e21_V_per_m2": 2.91, "asymmetry": 0.07, "isotope": "2H", "quadrupole_coupling_size_MHz": 0.201, "highest_NQR_line_MHz": 0.154}, "C1": {"Vzz_1e21_V_per_m2": 4.01, "asymmetry": 0.17}, "C2": {"Vzz_1e21_V_per_m2": 1.8, "asymmetry": 0.6}, "C3": {"Vzz_1e21_V_per_m2": 4.77, "asymmetry": 0.07}, "C4": {"Vzz_1e21_V_per_m2": 3.0, "asymmetry": 0.23}, "C5": {"Vzz_1e21_V_per_m2": -3.26, "asymmetry": 0.28}, "C6": {"Vzz_1e21_V_per_m2": 2.43, "asymmetry": 0.17}, "C7": {"Vzz_1e21_V_per_m2": 1.92, "asymmetry": 0.28}, "C8": {"Vzz_1e21_V_per_m2": 2.82, "asymmetry": 0.2}, "O1": {"Vzz_1e21_V_per_m2": -15.2, "asymmetry": 0.14, "isotope": "17O", "quadrupole_coupling_size_MHz": 9.38, "highest_NQR_line_MHz": 2.8}, "O2": {"Vzz_1e21_V_per_m2": 17.2, "asymmetry": 0.75, "isotope": "17O", "quadrupole_coupling_size_MHz": 10.6, "highest_NQR_line_MHz": 2.93}, "S": {"Vzz_1e21_V_per_m2": 17.1, "asymmetry": 0.91, "isotope": "33S", "quadrupole_coupling_size_MHz": 28.6, "highest_NQR_line_MHz": 16.2}}}, "ground_state": {"method": "r²SCAN+rVV10", "program": "dft", "energy_above_hull_meV_per_atom": 198, "magnetic_order": "none"}, "notes_on_the_results": {"notes": ["Where the asymmetry is near 1, Vzz's sign and axis say little.", "The remaining notes are on the crystal's structure and ground state.", "Its volume ends 6% smaller than in the measured structure from which it began. The calculation leaves out thermal and zero-point expansion."]}, "run_times": {"this_property": ["r²SCAN+rVV10 single point with electric field gradients (76 atoms, 48 k-points): 26 s on 16 vCPUs (AMD EPYC)."]}}